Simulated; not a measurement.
{"formula": "FeTiF6", "space_group": "Immm", "property": "altermagnetism and spin splitting", "method": {"name": "r²SCAN+U (U = 2.5 eV on Fe and 1.4 eV on Ti)", "program": "dft", "known_error": "Its classing of a given order agreed with a second analysis for all 137 antiferromagnets in our tests, so it is as sure as the calculated order and structure."}, "notes": ["The remaining notes are on the crystal's structure and ground state.", "In our tests on five chlorides and bromides, the gap in r²SCAN with a U was up to 1.5 eV too narrow. We have tested no fluoride, whose gap may be several eV too narrow.", "r²SCAN+U can choose the wrong magnetic order, or give one to a crystal that really has none.", "With a U, an order of the d orbitals can distort a crystal far more than it really does."], "caution": "The crystal's structure or ground state is in some doubt; see the notes after the results.", "structure": {"cell": {"a": 5.475, "b": 5.612, "c": 7.887}, "sites": [["Fe", "2a", 0, 0, 0], ["Ti", "2c", 0.5, 0.5, 0], ["F", "4i", 0, 0, 0.2633], ["F", "8n", 0.2578, 0.2634, 0]], "relaxed_in": "r²SCAN+U (U = 2.5 eV on Fe and 1.4 eV on Ti)", "starting_structure": "a guess, made by putting other elements into a known structure and scaling its cell"}, "values": {"is_altermagnet": false, "largest_spin_moment_within_a_sphere_μB": 3.51}, "ground_state": {"method": "r²SCAN+U", "program": "dft", "energy_above_hull_meV_per_atom": 7, "magnetic_order": "antiferromagnetic"}, "notes_on_the_results": {"notes": ["In the calculated order, spins are opposed in all of the Fe–Fe pairs at 5.47 Å and in half at 5.56 Å. The real crystal's pattern can be another.", "It isn't an altermagnet, since a translation takes one spin's atoms to the other's, which makes the two spins' bands the same at every k-point. None of the orders that were searched is one.", "The remaining notes are on the crystal's structure and ground state.", "The crystal's relaxation began in space group Fm-3m with 8 atoms in the primitive cell, and didn't keep that symmetry.", "The crystal lies 7 meV per atom above another structure of this formula, one from our own calculations in space group P-1."]}}